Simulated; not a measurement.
{"formula": "Ca4Ru6O19", "space_group": "I23", "property": "electric field gradients and quadrupole couplings", "method": {"name": "r²SCAN", "program": "dft", "known_error": "In our tests on 74 crystals, none a known magnet or with a U, 83 quadrupole couplings lay typically 10% from the measured ones, but small ones can be far off, and in four salts with nearly degenerate d orbitals Fe's Mössbauer splittings were mostly 1.6 to 3 times too large."}, "notes": ["The gradients are for atoms at rest. Vzz is the tensor's principal value of largest size. A coupling is the size of eQVzz/h, for the isotope's tabulated quadrupole moment Q (Stone, IAEA, INDC(NDS)-0833, 2021). A site's number counts its element's sites in the structure's order.", "The remaining notes are on the crystal's structure and ground state.", "r²SCAN can choose the wrong magnetic order, or give one to a crystal that really has none."], "caution": "Some of these results are doubtful; see the notes after them.", "values": {"sites": {"Ca": {"Vzz_1e21_V_per_m2": -1.98, "asymmetry": 0.05, "isotope": "43Ca", "quadrupole_coupling_size_MHz": 1.96, "highest_NQR_line_MHz": 0.419}, "Ru": {"Vzz_1e21_V_per_m2": -4.93, "asymmetry": 0.2, "isotope": "101Ru", "quadrupole_coupling_size_MHz": 54.9, "highest_NQR_line_MHz": 16.3}, "O1": {"Vzz_1e21_V_per_m2": 0.06, "asymmetry": 0.0, "Vzz_axis": "along ⟨111⟩ (towards a neighbouring Ca)", "isotope": "17O", "quadrupole_coupling_size_MHz": 0.037, "highest_NQR_line_MHz": 0.011}, "O2": {"Vzz_1e21_V_per_m2": -4.3, "asymmetry": 0.37, "Vzz_axis": "along ⟨100⟩", "isotope": "17O", "quadrupole_coupling_size_MHz": 2.66, "highest_NQR_line_MHz": 0.779}, "O3": {"Vzz_1e21_V_per_m2": 8.08, "asymmetry": 0.81, "isotope": "17O", "quadrupole_coupling_size_MHz": 5.0, "highest_NQR_line_MHz": 1.36}}}, "structure": {"cell": {"a": 9.072}, "sites": [["Ca", "8c", 0.1437, 0.1437, 0.1437], ["Ru", "12e", 0.165, 0.5, 0], ["O", "2a", 0, 0, 0], ["O", "12d", 0.3622, 0, 0], ["O", "24f", 0.0095, 0.2846, 0.3288]], "relaxed_in": "r²SCAN", "starting_structure": "a calculated one from the Alexandria database"}, "ground_state": {"method": "r²SCAN", "program": "dft", "energy_above_hull_meV_per_atom": 60, "magnetic_order": "antiferromagnetic"}, "notes_on_the_results": {"notes": ["By Löwdin's projections, O1's p orbital along the axis of Vzz holds 1.69 electrons, and the two across it 1.69 each on average; O2's p orbital along the axis of Vzz holds 1.69 electrons, and the two across it 1.59 each on average; O3's p orbital along the axis of Vzz holds 1.49 electrons, and the two across it 1.69 each on average. These counts move charge from anions to cations, so they compare only between sites with like neighbours, and to about 0.03 electron. In our tests such counts followed large changes of a gradient, but not always those of about 10%.", "The structure's symmetry would allow no gradient at O1, but the magnetic order, or a distortion too slight to be shown, breaks that symmetry.", "The gradients are those of the magnetic state, whose order, uneven filling of the orbitals or slight distortion can give a site a gradient or an asymmetry that the structure's symmetry forbids. Where it makes a site's atoms differ, the largest is given. Vzz runs from +7.33 to +8.08 at O3. An NQR line leaves out the hyperfine field of that order, which would split it.", "Where the asymmetry is near 1, Vzz's sign and axis say little.", "The remaining notes are on the crystal's structure and ground state.", "In its magnetic order, a distortion shifts atoms by up to 0.02 Å, which is averaged out in the structure that is given.", "Without a U, the gap in r²SCAN of a compound with moments on an open d shell can be several times too narrow.", "The ground state leaves out spin–orbit coupling, which is strong on Ru, and can change or remove the moments, and with them the order and any gap."]}, "run_times": {"this_property": ["r²SCAN single point with electric field gradients (58 atoms, 54 k-points, spin-polarised): 69 s on 16 vCPUs (AMD EPYC).", "r²SCAN single point (58 atoms, 54 k-points, spin-polarised): 91 s on 16 vCPUs (AMD EPYC).", "Together these used 43 vCPU-minutes."]}}